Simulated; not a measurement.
{"formula": "Rb2AgMgCl5", "space_group": "Cmc2_1", "property": "refractive index and optical absorption", "method": {"name": "r²SCAN+rVV10 by independent particles, moved to HSE06's gap, without excitons, local fields, phonons or spin–orbit coupling", "program": "dft", "known_error": "In our tests on 54 crystals with direct gaps over 1.2 eV, it missed the refractive index measured below the gap by 3% on average, while Abbe numbers were about a quarter too high, and absorption near the edge was often only half the measured."}, "notes": ["The onsets rest on HSE06's gap, which is too narrow in such halides, and leave out excitons, which lower a real edge and so take back part of that error. In our tests on five, that gap lay from 1.5 eV under the measured edge of absorption to 0.3 above it.", "The remaining notes are on the crystal's structure and ground state.", "r²SCAN+rVV10 puts Cu's and Ag's filled d levels too high, so such a compound's gap is typically 1 to 2 eV too narrow, and can close."], "caution": "Some of these results are doubtful; see the notes after them.", "values": {"refractive_index_at_long_wavelengths": 1.68, "electronic_permittivity": 2.84, "refractive_index_at_589_nm": 1.71, "refractive_index_at_589_nm_by_polarisation": {"along a": 1.71, "along b": 1.7, "along c": 1.71}, "birefringence_at_long_wavelengths": 0.011, "birefringence_at_589_nm": 0.012, "abbe_number": 45, "onset_of_direct_absorption_at_1_per_μm_eV": 4.6, "onset_above_band_gap_eV": 0.21, "onset_of_direct_absorption_at_10_per_μm_eV": 6.96, "direct_absorption_at_589_nm_per_μm": 0, "efficiency_of_an_ideal_solar_cell_0.5_μm_thick_by_direct_absorption_percent": 0.0}, "structure": {"cell": {"a": 3.959, "b": 18.563, "c": 13.149}, "sites": [["Rb", "4a", 0, 0.1125, 0], ["Rb", "4a", 0, 0.1372, 0.3826], ["Ag", "4a", 0, 0.4592, 0.2437], ["Mg", "4a", 0, 0.2098, 0.6718], ["Cl", "4a", 0, 0.0769, 0.633], ["Cl", "4a", 0, 0.2822, 0.0461], ["Cl", "4a", 0, 0.3065, 0.3018], ["Cl", "4a", 0, 0.3408, 0.6887], ["Cl", "4a", 0, 0.4934, 0.9157]], "relaxed_in": "r²SCAN+rVV10", "starting_structure": "a calculated one from the Alexandria database"}, "ground_state": {"method": "r²SCAN+rVV10", "program": "dft", "energy_above_hull_meV_per_atom": 47, "magnetic_order": "none"}, "notes_on_the_results": {"notes": ["Every transition is moved up by 1.01 eV, which makes the least direct gap 4.40 eV, as in HSE06. That is also its band gap.", "The transition across r²SCAN+rVV10's least direct gap, at Γ, is weak: its Kane energy 2|p|²/m is 0.54 eV, as a mean over polarisations (1.6 along a, 0.00 along b and 0.00 along c). The first transition at that point whose mean Kane energy is 1 eV or more lies 1.67 eV higher.", "Some polarisation reaches 1 per μm at 4.43 eV, and at 5.33 eV all of them do, a spread of 0.91 eV. By axis, it is first reached at 4.43 eV along a, 5.33 eV along b and 4.88 eV along c.", "Spin–orbit coupling, which is left out, narrows the band gap by 0.06 eV, and may move the onsets by as much."]}, "run_times": {"this_property": ["HSE06 single point with band energies (18 atoms, 10 k-points, bands at 2 k-points): 30 s on 16 vCPUs (Intel Xeon).", "r²SCAN+rVV10 single point with independent-particle optics (18 atoms, 40 k-points, 20-point k-mesh for the optics, 169 bands, k·p interpolation between the k-points): 2.8 min on 4 vCPUs (Intel Xeon).", "r²SCAN+rVV10 single point with independent-particle optics (18 atoms, 40 k-points, 1 k-point for the optics, 38 empty bands): 53 s on 4 vCPUs (Intel Xeon).", "Together these used 23 vCPU-minutes."]}}